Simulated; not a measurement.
{"film": "amorphous Ga–Zn oxide (Ga:Zn = 1:1)", "defect": "one added O", "method": "Plane-wave PAW DFT in our DFT code, at the one k-point (¼, ¼, ¼) and at the film's own fixed lattice. r²SCAN found the structures, with the middle of a smooth cutoff at 330 eV in the searches and then at 540 eV. HSE06, DD-PBE0 and HISS are single points at those structures, at 510 eV. DD-PBE0 has 1/ε∞ = 0.306 of exact exchange, by the film's calculated ε∞, and HISS is a double range-separated hybrid. An even number of electrons was relaxed without spin, and then tested for a lower magnetic state in r²SCAN, but in the hybrids only at a peroxide's saddles with a narrow gap. \"HSE06, relaxed\" is no single point, but has each structure converged again in HSE06. At each charge DFT relaxed starting structures about the site. Where a first round of those gave a form of the wanted sort, with an even number of electrons, a learned potential proposed more. The lowest form of that sort was taken, which needn't be the lowest in the cell. Where hops were searched, it then settled, step by step, into any lower minimum that it reaches with its charge kept, either over less than 0.2 eV or, if that minimum is no hop away, by a way no higher than its lowest hop. The film wasn't annealed about it. At −2 the added O is an oxide ion like the rest, and is taken to be the one that is left over when all O are matched to the perfect film's sites by the least movement. At 0 two O are bonded, as a peroxide. The first starts lay within about 3.5 Å of the chosen O, and were followed wherever they relaxed to. The charge −1, which has one hole within 4.2 Å of the added O, was searched from their forms. A single hole counts as trapped if two atoms have at least 0.45 of its spin in r²SCAN, by Hirshfeld's moments. r²SCAN tends to spread a hole, and to distort the film too little about it. It may find none where a hybrid would, and the hybrids' single points may bind one too weakly. That, or a missed form, would make the correlation energy U too low. So a hole was also relaxed in HSE06 directly, with the metals pushed back from one O near the defect, and the spin set there. It began from r²SCAN's lowest minimum, or from the form with no hole, and r²SCAN's starts may include its result. In \"HSE06, relaxed\", levels and comparisons between sites take the lower of the two forms, unless that hole went over 4.2 Å away. Where it's over 0.1 eV the lower, those comparisons leave out the other methods' values that involve this charge, as a film's means always do. They leave out those values in every method where HSE06's hole didn't stay at the defect, and r²SCAN's lies over 0.2 eV above one that spread or went elsewhere. A formation energy has the Fermi level at the same method's conduction edge, counts O from ½O₂ at rest, and has Kumagai and Oba's correction for a charge's images. A level (q/q′) is the Fermi level at which those charges' lowest forms tie. Unless they say otherwise, levels are counted from the same method's conduction edge in the perfect cell, with its atoms at rest, so a positive one is in the band. The valence edge is that cell's highest filled level, and a level under it means that the holes would rather be in the band. Two charges' forms may lie at different places, and what is calculated from both then includes the energy of that move. A site that has no such form, as one that traps nothing, has no value. Two sites that lead to one form count once. Each quantity is over the sites that have it in all the methods shown, if there are at least four, and a method that lacks over a fifth of its sites isn't shown. Any groups are by the metals about the defect's anion, or for a level or a filling about the O that was taken out.", "film's_making": "The film is modelled by 8 cubic, periodic and stoichiometric cells of 162 atoms, with no surface and no hydrogen of their own. A learned potential cooled each from a melt, at 10 K/ps from 1,900 to 700 K, at no pressure. r²SCAN relaxed the cells to zero pressure, though a cube keeps a shear stress of about 1 GPa, and aged them: it put a vacancy (neutral, and +2) or a proton at each O, or a hydride beside each metal atom, relaxed, undid that and relaxed again, and kept any form that was over 0.04 eV lower with no O–O or metal–metal bond. A wider search can still find lower ones. A sputtered or ALD film isn't made so, and its structure may differ.", "known_errors": {"levels": "At 30 sites of ten such defects in three compositions, r²SCAN's search was repeated with up to twice the starts and other random shakes. Of their 55 forms, 51 kept their energy within 0.05 eV. The other four differed by 0.3 to 0.5 eV (20 to 35% of r²SCAN's mean gap), two each way, so a search can miss a lower form. In cells four times as large, relaxed again in r²SCAN at the lower cutoff and with no new search, 55 formation energies moved by 0.13 eV, and 39 levels by 0.12 (root mean squares; both about 9% of that gap). Those of charged added O, of two holes and of two trapped electrons moved by up to 0.5. At the same structures, 16 r²SCAN levels differed in VASP by 0.04 eV, and 47 formation energies by 0.08 (root mean squares; 3 and 6% of that gap). From each method's conduction edge, 27 two-electron levels of added O, and of N, F or Cl in an O's place, lay on average 0.60 eV higher in r²SCAN than in the RPA with G₀W₀'s edge, and 0.42 higher in HSE06 (20 and 14% of G₀W₀'s gap). DD-PBE0's and HISS's differed from the RPA's by 2 and 4% of it (root mean squares)."}, "lab_check": {"levels": "No energy or level of this defect in an amorphous film was compared with a measurement, so those and their trends with composition are unchecked. We found no sound measured energy of a peroxide of In, Ga or Zn. In crystals, the enthalpies of making Li₂O₂, SrO₂ and BaO₂ from their metals' oxides and O₂ were compared with measured ones, at 298 K and with r²SCAN's harmonic modes. HSE06's were too high by 0.29 eV for each added O (a root mean square; 49% of their size), which misses our bar of 0.2 eV, DD-PBE0's by 49%, HISS's by 41% and r²SCAN's by 27%. HSE06's changes between metals were off by 17% of the measured changes, within our bar of 50%. HSE06's gap of amorphous InGaZnO₄ is 21% under measured ones, and DD-PBE0's and HISS's are 8 to 9% over."}, "density_g/cm³": 5.17, "sites": "16 in 8 cells, each an O that was chosen at random, apart from its cell's others", "of_which_are_in_a_lower_form_of_their_cell,_to_which_the_defect_led,_and_needn't_be_typical": 3, "of_which_had_their_hops_searched,_and_so_could_settle_lower": 14, "mean_gap_eV": {"r²SCAN": 1.71, "HSE06": 2.94, "DD-PBE0": 4.2, "HISS": 3.86, "HSE06, relaxed": 2.96}, "sites_with_a_form_from_r²SCAN's_search,_by_charge": {"0": 16, "−1": 15, "−2": 16}, "sites_with_both_even_charges,_by_the_stablest_at_the_conduction_edge": {"r²SCAN": {"−2": 16}, "HSE06": {"−2": 16}, "DD-PBE0": {"−2": 16}, "HISS": {"−2": 16}, "HSE06, relaxed": {"−2": 16}}, "the level (0/−2) from the conduction edge, in eV": {"sites": 16, "mean": {"r²SCAN": -1.24, "HSE06": -1.47, "DD-PBE0": -2.0, "HISS": -1.87, "HSE06, relaxed": -1.48}, "standard_deviation": {"r²SCAN": 0.15, "HSE06": 0.16, "DD-PBE0": 0.17, "HISS": 0.19, "HSE06, relaxed": 0.16}, "least": {"r²SCAN": -1.66, "HSE06": -1.92, "DD-PBE0": -2.48, "HISS": -2.44, "HSE06, relaxed": -1.93}, "most": {"r²SCAN": -1.06, "HSE06": -1.31, "DD-PBE0": -1.83, "HISS": -1.63, "HSE06, relaxed": -1.31}}, "the level (0/−1) from the conduction edge, in eV": {"sites": 16, "mean": {"HSE06, relaxed": -1.15}, "standard_deviation": {"HSE06, relaxed": 0.22}, "least": {"HSE06, relaxed": -1.78}, "most": {"HSE06, relaxed": -0.79}}, "the level (−1/−2) from the conduction edge, in eV": {"sites": 14, "mean": {"HSE06, relaxed": -1.81}, "standard_deviation": {"HSE06, relaxed": 0.2}, "least": {"HSE06, relaxed": -2.08}, "most": {"HSE06, relaxed": -1.54}}, "the level (0/−2) over the valence edge, in eV": {"sites": 16, "mean": {"r²SCAN": 0.47, "HSE06": 1.47, "DD-PBE0": 2.21, "HISS": 1.99, "HSE06, relaxed": 1.49}, "standard_deviation": {"r²SCAN": 0.21, "HSE06": 0.21, "DD-PBE0": 0.21, "HISS": 0.23, "HSE06, relaxed": 0.21}, "least": {"r²SCAN": 0.16, "HSE06": 1.18, "DD-PBE0": 1.91, "HISS": 1.63, "HSE06, relaxed": 1.2}, "most": {"r²SCAN": 0.83, "HSE06": 1.86, "DD-PBE0": 2.6, "HISS": 2.42, "HSE06, relaxed": 1.88}}, "the level (0/−1) over the valence edge, in eV": {"sites": 16, "mean": {"HSE06, relaxed": 1.81}, "standard_deviation": {"HSE06, relaxed": 0.22}, "least": {"HSE06, relaxed": 1.4}, "most": {"HSE06, relaxed": 2.1}}, "the level (−1/−2) over the valence edge, in eV": {"sites": 14, "mean": {"HSE06, relaxed": 1.15}, "standard_deviation": {"HSE06, relaxed": 0.27}, "least": {"HSE06, relaxed": 0.79}, "most": {"HSE06, relaxed": 1.66}}, "the correlation energy U, which is the second electron's level less the first's, in eV": {"sites": 16, "mean": {"HSE06, relaxed": -0.66}, "standard_deviation": {"HSE06, relaxed": 0.26}, "least": {"HSE06, relaxed": -1.13}, "most": {"HSE06, relaxed": -0.3}}, "the formation energy at charge 0, in eV": {"sites": 16, "mean": {"r²SCAN": 0.8, "HSE06": 0.98, "DD-PBE0": 0.96, "HISS": 0.91, "HSE06, relaxed": 0.97}, "standard_deviation": {"r²SCAN": 0.13, "HSE06": 0.15, "DD-PBE0": 0.17, "HISS": 0.2, "HSE06, relaxed": 0.15}, "least": {"r²SCAN": 0.49, "HSE06": 0.62, "DD-PBE0": 0.57, "HISS": 0.44, "HSE06, relaxed": 0.6}, "most": {"r²SCAN": 1.01, "HSE06": 1.27, "DD-PBE0": 1.3, "HISS": 1.33, "HSE06, relaxed": 1.24}}, "the formation energy at charge −1, in eV": {"sites": 13, "mean": {"HSE06, relaxed": -0.14}, "standard_deviation": {"HSE06, relaxed": 0.27}, "least": {"HSE06, relaxed": -0.68}, "most": {"HSE06, relaxed": 0.17}}, "the formation energy at charge −2, in eV": {"sites": 14, "mean": {"r²SCAN": -1.64, "HSE06": -1.92, "DD-PBE0": -3.0, "HISS": -2.8, "HSE06, relaxed": -1.95}, "standard_deviation": {"r²SCAN": 0.32, "HSE06": 0.35, "DD-PBE0": 0.37, "HISS": 0.4, "HSE06, relaxed": 0.35}, "least": {"r²SCAN": -2.37, "HSE06": -2.74, "DD-PBE0": -3.87, "HISS": -3.84, "HSE06, relaxed": -2.76}, "most": {"r²SCAN": -1.24, "HSE06": -1.53, "DD-PBE0": -2.65, "HISS": -2.36, "HSE06, relaxed": -1.57}, "HSE06's_mean_by_the_metals": {"GaZn2": "-1.77 at 3 sites", "GaZn3": "-1.98 at 4 sites"}}}